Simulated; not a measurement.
{"formula": "Y8Te", "space_group": "P-62m", "property": "magnetic ground state among collinear orders", "method": {"name": "r²SCAN", "program": "dft", "known_error": "On metals with no moment on V to Ni or in an f shell in our tests, it told rightly whether a magnet has a net moment or is an antiferromagnet in 4 of 7, gave moments to 7 of 18 that have no magnetic order, and made weak magnets' moments several times too large. Its competing phases and elements may have used any of our builds. Put on one zero, their energies agreed within 0.13 meV per atom in nine of ten, but about one magnetic run in fifty ended in another state."}, "notes": ["The moments are spins alone, and a site's is that within a sphere whose radius is about 0.4 of its atom's shortest bond.", "A label such as Y1 counts that element's sites, in the structure's order.", "The values with spin–orbit coupling rest on a further run, with no atom moved and the spins started along c. All the others leave it out."], "caution": "Some of these results are doubtful; see the notes after them.", "values": {"magnetic_order": "antiferromagnetic", "kind_of_order_is_decided_in_this_method": true, "net_moment_μB_per_formula_unit": 0.0, "site_moments_μB": {"Y1": [0.23, -0.23]}, "with_spin_orbit": {"sizes_of_spin_moments_μB": {"Y": {"from": 0.0, "to": 0.22}}}, "without_it_on_the_same_k_points": {"sizes_of_spin_moments_μB": {"Y": {"from": 0.0, "to": 0.22}}}, "list_of_orders": [{"order": "the ground state's order (spins opposed in all of the Y1–Y1 pairs at 5.36 Å)", "energy_meV_per_magnetic_atom": -7.5}, {"order": "no moments", "energy_meV_per_magnetic_atom": 0}]}, "structure": {"cell": {"a": 9.306, "c": 3.854}, "sites": [["Y", "2c", "1/3", "2/3", 0], ["Y", "3f", 0.2682, 0, 0], ["Y", "3g", 0.6104, 0, 0.5], ["Te", "1b", 0, 0, 0.5]], "relaxed_in": "r²SCAN", "starting_structure": "a calculated one from the Open Quantum Materials Database"}, "ground_state": {"method": "r²SCAN", "program": "dft", "energy_above_hull_meV_per_atom": 16}, "notes_on_the_results": {"notes": ["By their coarse meshes of k-points, the list's energies can be several meV off.", "Spins are parallel out to 3.85 Å, and opposed in all of the Y1–Y1 pairs at 5.37 Å and in all at 6.61 Å. The spins form alternating (100) layers, 2.7 to 5.4 Å apart. DFT often gives a metal weak moments that the real one lacks, so this one's may not be real.", "This is the lowest state found from ten collinear starts. The list's distances and energies, per magnetic atom, are from rougher runs with fewer k-points, on the structure relaxed from parallel spins. With the two compared states relaxed and with the full k-points, this state lies 8.8 meV per magnetic atom below the state without moments. The atoms that count as magnetic here are 1/4 of the Y."]}}